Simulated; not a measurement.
{"formula": "RbCuTiS3", "space_group": "P2_1/m", "property": "refractive index and optical absorption", "method": {"name": "r²SCAN by independent particles, moved to HSE06's gap, without excitons, local fields, phonons or spin–orbit coupling", "program": "dft", "known_error": "In our tests on 54 crystals with direct gaps over 1.2 eV, it missed the refractive index measured below the gap by 3% on average, while Abbe numbers were about a quarter too high, and absorption near the edge was often only half the measured."}, "notes": ["The onsets share the error of HSE06's gap. In our tests on nine compounds of Cu with an early transition metal, HSE06 was usually too wide, by 0.3 eV on average, and in two such oxides of Ag it was within 0.25.", "Coordinates of k are in the reciprocal axes of the conventional cell.", "The remaining notes are on the crystal's structure and ground state.", "r²SCAN puts Cu's and Ag's filled d levels too high, so such a compound's gap is typically 0.6 to 1.1 eV too narrow, and can close."], "caution": "Some of these results are doubtful; see the notes after them.", "values": {"refractive_index_at_long_wavelengths": 2.78, "electronic_permittivity": 7.75, "refractive_index_at_589_nm": 3.35, "refractive_index_at_589_nm_by_polarisation": {"at 26° from a": 2.66, "along b": 3.4, "at 50° from c": 3.91}, "birefringence_at_long_wavelengths": 0.624, "birefringence_at_589_nm": 1.25, "abbe_number": null, "onset_of_direct_absorption_at_1_per_μm_eV": 1.16, "onset_above_band_gap_eV": 0.19, "onset_of_direct_absorption_at_10_per_μm_eV": 2.0, "direct_absorption_at_589_nm_per_μm": 15, "efficiency_of_an_ideal_solar_cell_0.5_μm_thick_by_direct_absorption_percent": 24.6}, "structure": {"cell": {"a": 8.505, "b": 3.639, "c": 9.284, "beta": 114.5}, "sites": [["Rb", "2e", 0.2347, 0.25, 0.2592], ["Cu", "2e", 0.0819, 0.25, 0.6054], ["Ti", "2e", 0.6859, 0.25, 0.1606], ["S", "2e", 0.129, 0.25, 0.8623], ["S", "2e", 0.5228, 0.25, 0.8636], ["S", "2e", 0.7768, 0.25, 0.44]], "relaxed_in": "r²SCAN", "starting_structure": "a calculated one from the Alexandria database"}, "ground_state": {"method": "r²SCAN", "program": "dft", "energy_above_hull_meV_per_atom": 7, "magnetic_order": "none"}, "notes_on_the_results": {"notes": ["Every transition is moved up by 0.67 eV, which makes the least direct gap 1.05 eV, as in HSE06. The band gap in HSE06 is 0.96 eV, and without phonons nothing is absorbed between the two.", "The transition across r²SCAN's least direct gap, at a point near k = (0.03, 0, −0.09), is forbidden or nearly so: its Kane energy 2|p|²/m is under 0.01 eV. The first transition at that point whose mean Kane energy is 1 eV or more lies 3.03 eV higher.", "Some polarisation reaches 1 per μm at 1.12 eV, and at 1.95 eV all of them do, a spread of 0.83 eV. The first polarisation lies along b and the last at 24° from a, 90° apart.", "Up to 8 eV, the mean ε₂, smoothed by 0.1 eV, has 5 peaks, of which the lowest in energy and the most prominent are 7.8 at 2.4 eV, 7.5 at 3.0 eV, 6.9 at 4.5 eV and 6.2 at 5.9 eV.", "Light of 589 nm lies above the direct gap, so the index there is the real part of a complex one, which we haven't tested and which can change fast with the wavelength. The mean index doesn't rise from 656 nm to 486, where it is 3.27 and 2.95, so it has no Abbe number.", "Sunlight (AM1.5G) offers 50.2 mA/cm² above the band gap of 0.96 eV, of which a film 500 nm thick on a mirror, with no reflection at its front, absorbs 39.9 by direct transitions. With only the radiative loss of a perfect absorber with that gap, a film's efficiency would be 24.6%. That is as uncertain as the absorption near the edge.", "The shift exceeds the gap that it corrects, so the strength of the absorption near the edge is uncertain."]}, "run_times": {"this_property": ["HSE06 single point with band energies (12 atoms, 72 k-points, bands at 3 k-points): 39 s on 16 vCPUs (Intel Xeon).", "HSE06 single point (12 atoms, 72 k-points): 24 s on 16 vCPUs (Intel Xeon).", "r²SCAN single point with independent-particle optics (12 atoms, 120 k-points, 60-point k-mesh for the optics, 118 bands, k·p interpolation between the k-points): 87 s on 4 vCPUs (Intel Xeon).", "r²SCAN single point with independent-particle optics (12 atoms, 120 k-points, 1 k-point for the optics, 26 empty bands): 41 s on 4 vCPUs (Intel Xeon).", "Together these used 25 vCPU-minutes."]}}